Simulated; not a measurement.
{"formula": "Sc6Si2TeSe3", "space_group": "C2/m", "property": "relaxed structure and formation energy", "method": {"name": "r²SCAN", "program": "dft", "known_error": "On compounds other than oxides and halides in our tests, it missed measured formation enthalpies by 0.06 eV per atom and volumes by 1.6% on average. Its competing phases and elements may have used any of our builds. Put on one zero, their energies agreed within 0.13 meV per atom in nine of ten, but about one magnetic run in fifty ended in another state."}, "notes": ["A learned potential took the relaxation's first steps, and DFT finished it. No distortion of lower symmetry was looked for, except any that an order of spins or orbitals brings, so the crystal may be unstable against one.", "The values with spin–orbit coupling rest on a further run, with no atom moved. All the others leave it out.", "The hull is built from a list of measured and predicted phases of these elements, in the same method. Most of those were relaxed by a learned potential and then loosely by DFT, which in a few left the potential's cell as it was.", "In our tests the cohesive energies of 22 transition metals missed by 0.4 eV per atom on average, and a compound carries its elements' errors in proportion.", "The states at the Fermi level are averaged over about 0.1 eV.", "A label such as Sc1 counts that element's sites, in the structure's order.", "Our list of phases has no other structure of this formula, so none was compared."], "values": {"formation_energy_eV_per_atom": -1.426, "energy_above_hull_meV_per_atom": 33, "cohesive_energy_eV_per_atom": 5.04, "band_gap_eV": 0.0, "states_at_fermi_level_per_eV_per_atom": 0.33, "unenhanced_sommerfeld_coefficient_mJ_per_K2_per_mol_of_atoms": 0.79, "density_g_per_cm3": 4.46, "volume_Å3_per_atom": 21.43, "magnetic_order": "none", "formation_energy_with_spin_orbit_eV_per_atom": -1.424, "band_gap_with_spin_orbit_eV": 0.0, "states_at_fermi_level_with_spin_orbit_per_eV_per_atom": 0.33, "dimensions_of_bonding": 3, "is_polar": false, "nearest_neighbours_Å": {"Sc–Si": 2.64, "Sc–Se": 2.68, "Sc–Te": 2.89}, "neighbours": {"Sc1": "3 Si (1 at 2.68 and 2 at 2.71 Å) and 3 Se (1 at 2.84 and 2 at 2.86 Å)", "Sc2": "2 Si at 2.68 Å, 3 Se (1 at 2.72 and 2 at 2.88 Å) and 1 Te at 2.91 Å", "Sc3": "1 Si at 2.64 Å, 3 Se (2 at 2.68 and 1 at 2.88 Å), 2 Te at 2.89 Å and 3 Sc (1 at 3.68 and 2 at 3.76 Å)", "Si": "6 Sc (1 at 2.64, 3 at 2.68 and 2 at 2.71 Å) [octahedron, angles 87 to 94°]", "Te": "6 Sc (4 at 2.89 and 2 at 2.91 Å) [TeSc₆ octahedron, angles 84 to 96°]", "Se1": "6 Sc (4 at 2.68 and 2 at 2.84 Å) [SeSc₆ octahedron, angles 86 to 94°]", "Se2": "6 Sc (1 at 2.72, 2 at 2.86 and 3 at 2.88 Å) [SeSc₆ octahedron, angles 84 to 97°]"}, "shortest_distances_of_other_pairs_Å": {"Si–Si": 3.86}, "lowest_mixture_of_other_formulas": [{"formula": "Sc3SiSe2", "space_group": "C2/c", "share_of_atoms": 0.75, "formation_energy_eV_per_atom": -1.545, "structure_is_from": "Alexandria"}, {"formula": "Sc5Te6", "space_group": "P-3m1", "share_of_atoms": 0.153, "formation_energy_eV_per_atom": -1.433, "structure_is_by_analogy": true}, {"formula": "Sc5Si3", "space_group": "P6_3/mcm", "share_of_atoms": 0.056, "formation_energy_eV_per_atom": -0.81, "structure_is_from": "the Materials Project"}, {"formula": "ScSi", "space_group": "Cmcm", "share_of_atoms": 0.042, "formation_energy_eV_per_atom": -0.87, "structure_is_from": "the Materials Project"}], "energy_above_that_mixture_meV_per_atom": 33}, "structure": {"cell": {"a": 17.109, "b": 3.904, "c": 7.916, "beta": 103.35}, "sites": [["Sc", "4i", 0.1707, 0, 0.5774], ["Sc", "4i", 0.1744, 0, 0.1096], ["Sc", "4i", 0.4901, 0, 0.7265], ["Si", "4i", 0.3318, 0, 0.662], ["Te", "2a", 0, 0, 0], ["Se", "2c", 0, 0, 0.5], ["Se", "4i", 0.3373, 0, 0.1633]], "relaxed_in": "r²SCAN", "before_relaxation": {"source": "a calculated one from the Alexandria database", "space_group": "C2/m", "cell": {"a": 17.108, "b": 3.904, "c": 7.925, "beta": 103.31}, "sites": [["Sc", "4i", 0.1702, 0, 0.5781], ["Sc", "4i", 0.1747, 0, 0.1104], ["Sc", "4i", 0.4899, 0, 0.7261], ["Si", "4i", 0.3313, 0, 0.6609], ["Te", "2a", 0, 0, 0], ["Se", "2c", 0, 0, 0.5], ["Se", "4i", 0.3379, 0, 0.1626]]}}, "notes_on_the_results": {"notes": ["Through its 3 Se, Sc1 shares edges with 3 Sc, and corners with 9 Sc (Sc–Se–Sc 84 to 180°). Through its 1 Te and 3 Se, Sc2 shares edges with 5 Sc, and corners with 10 Sc (Sc–Se/Te–Sc 84 to 180°). Through its 2 Te and 3 Se, Sc3 shares edges with 8 Sc, and corners with 9 Sc (Sc–Se/Te–Sc 84 to 180°). That count leaves out Si.", "The formation energy is relative to hcp Sc (ferromagnetic in r²SCAN, unlike the real metal; the moments lower that metal by about 40 meV per Sc atom), diamond Si, trigonal Te and trigonal Se.", "No lower state came from starting with parallel spins."]}, "run_times": {"relaxation_and_ground_state": ["The learned potential PET-MAD, first guess at the structure, which DFT may not use (12 atoms): 11 s on 4 vCPUs (AMD EPYC).", "r²SCAN single point, 2 runs (12 atoms): 16 s (36 k-points, spin-polarised) and 16 s (144 k-points, light settings) on 4 vCPUs (AMD EPYC).", "r²SCAN single point, 3 runs (12 atoms): from 10 s (144 k-points, spin-polarised, light settings) to 12 s (405 k-points) on 16 vCPUs (AMD EPYC), summing to 33 s.", "r²SCAN relaxation (12 atoms, 160 k-points, 6 steps): 16 s on 16 vCPUs (AMD EPYC).", "r²SCAN single point with band energies (12 atoms, 200 k-points, bands at 282 k-points): 16 s on 16 vCPUs (AMD EPYC).", "r²SCAN single point with density of states (12 atoms, 80 k-points, 640-point k-mesh for the density of states): 14 s on 16 vCPUs (AMD EPYC).", "r²SCAN+SOC single point with density of states (12 atoms, 80 k-points, 640-point k-mesh for the density of states): 48 s on 16 vCPUs (AMD EPYC).", "Together these used 37 vCPU-minutes."]}}